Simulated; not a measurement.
{"material": "amorphous SiO₂/largely crystalline HfO₂ with an oxide layer of 75% Ti and 25% Be", "family": "dipole layers between amorphous silica and largely crystalline hafnia", "design": {"dopant": "Ti", "codopant": "Be", "share": 25}, "added_cations_1e14_per_cm2": {"Be": 1.81, "Ti": 5.44}, "method": "Learned potentials made this structure. NEP89 quenched the two films, and PET-MAD relaxed them, and then, with every mass set to 25 u, melted the middle of the stack at 5000 K, held it at 3200 K for 4.5 ps, cooled it to 1400 K in 9 ps and then to 100 K, and relaxed it. r²SCAN at 500 eV (PAW, Γ point, dipole correction) then relaxed it for up to 12 steps, towards 0.12 eV/Å. Atoms tagged 0 stayed where the potentials put them, and those tagged 2 moved as one body. The undoped stacks' and crystalline oxides' values were calculated beforehand in the DFT code, with the same PAW files. A threshold shift is the vacuum step of a blank, which is the same stack with a layer of HfO₂, less this stack's.", "check_against_measurements": "This method missed its check: for six elements, differences between mean shifts were 0.32 V off, where 0.25 was allowed and predicting no change gives 0.44. That supports a large change's direction, and not its size. The other quantities are unchecked. No measured shift was compared for Be. Measured with Ti alone, in other stacks: about +0.25 V for 1 nm of its oxide (Maeng et al., Applied Physics Letters 96, 082905, 2010).", "limits": "There is no silicon channel, gate metal or fixed charge, and the layer was put at the interface by hand. The potentials have no explicit long-range electrostatics. PET-MAD's energies favour large dipoles more than r²SCAN's do, so it probably exaggerates differences between layers. The slab's free faces can set its gap. The melt's height is fixed by an assumed volume for each oxide, which the added thickness mostly repeats.", "note": "This is one small glass. Its step scatters from glass to glass by 0.6 to 1.2 V, depending on the layer, so only the mean of many is a prediction. A state's shares are as the DFT code divides it among the atoms, and another division would give other shares.", "zero_of_the_shifts": "The blank only adds HfO₂ to HfO₂, which should shift nothing, yet its vacuum step lies 0.26 ± 0.05 V from that of the stack with no layer, for an unknown cause. So the zero of these shifts is unsure by about that much, and those from the blank were mostly more negative than the measured ones. This layer's mean shift is negative from the blank and positive from the stack with no layer, so the calculation doesn't show which way it moves a threshold.", "threshold_shift_of_all_cells_V": {"mean": -0.066, "standard_error": 0.066, "cells": 126, "mean_from_the_stack_with_no_layer": 0.199}, "r2SCAN": {"vacuum_step_hafnia_less_silica_eV": -1.629, "slab_gap_eV": 2.875, "highest_filled_state_shares": {"O": 0.94, "Si": 0.02, "Hf": 0.01, "Ti": 0.02, "Be": 0.01}, "lowest_empty_state_shares": {"O": 0.19, "Si": 0.0, "Hf": 0.04, "Ti": 0.77, "Be": 0.0}, "threshold_shift_V": 0.234, "largest_force_left_eV_per_angstrom": 0.084, "dopants": {"Be": {"effective_coordination_number": 2.94, "oxygen_bond_angstrom": 1.534, "share_of_its_oxygens_on_Si": 0.33, "share_of_its_oxygens_on_Hf": 0.67}, "Ti": {"effective_coordination_number": 4.15, "oxygen_bond_angstrom": 1.836, "share_of_its_oxygens_on_Si": 0.13, "share_of_its_oxygens_on_Hf": 0.78}}, "Si_O_Si_bridges": 45, "oxygens_on_one_Si": 6, "O_O_bonds": 0}, "structure_from_the_learned_potentials": {"cell_angstrom": [10.5, 10.5, 28.0], "elements": "O O Si O Si O O O O O Si Si O O O O O O O Si O O Si O O O O O Si O O O O Si O Si O Si O O Si O O O Si O O O Si O Si Si Si Si Si O O O O O O O O O Si Si Si Si O Si O Si O O O Hf O O O O O O O Hf Hf O O O O O Hf Hf O O O O O O Hf Hf O O Hf O Hf O O Hf Hf O Hf Hf O O Hf O Hf O O Hf O O O O O O Hf O Hf O O Hf O O O Hf O Hf Hf O O Hf Hf O O O Ti Ti Be O O O O O O O O O O Ti O Ti Be O Ti Ti", "tags": "1110110010000111110001001100101010111010100110110100000000110000011111112122121211122221112122111121111112211221122212222121222211221112112221121111111111111111111111", "positions_angstrom": [[1.09, 3.442, 11.461], [10.292, 4.809, 9.399], [2.355, 0.432, 9.231], [2.556, 7.418, 8.484], [2.412, 3.397, 10.519], [10.422, 1.665, 12.801], [2.048, 0.667, 7.656], [3.734, 3.728, 5.723], [1.391, 9.65, 9.581], [0.396, 8.59, 7.439], [4.088, 7.032, 8.133], [5.14, 9.681, 6.604], [4.251, 5.845, 7.046], [1.734, 10.133, 14.674], [2.803, 0.185, 12.332], [8.92, 3.597, 11.737], [0.133, 7.354, 9.677], [0.047, 6.138, 11.965], [7.866, 5.01, 7.334], [4.957, 4.532, 6.407], [5.914, 10.472, 7.806], [8.403, 10.446, 8.717], [1.022, 4.642, 8.297], [4.654, 8.32, 7.343], [6.525, 4.213, 12.33], [6.579, 9.243, 10.136], [7.579, 8.41, 7.635], [7.849, 2.363, 8.073], [10.178, 2.599, 11.485], [9.134, 9.117, 5.562], [2.28, 1.927, 9.855], [1.551, 3.405, 7.385], [7.017, 4.084, 9.755], [1.189, 8.236, 8.787], [7.748, 9.806, 12.417], [9.983, 6.081, 10.443], [4.177, 8.511, 11.61], [7.139, 3.821, 8.153], [2.504, 6.521, 11.779], [9.204, 5.132, 5.191], [1.206, 7.021, 12.695], [6.347, 9.361, 5.529], [3.873, 10.435, 5.931], [2.293, 4.582, 9.385], [6.801, 10.418, 11.293], [7.524, 7.031, 5.448], [4.899, 5.976, 12.062], [3.799, 3.622, 11.386], [2.306, 0.413, 6.073], [3.777, 10.395, 9.8], [7.704, 5.474, 5.785], [7.001, 9.549, 8.629], [0.225, 5.644, 5.578], [2.143, 3.384, 5.843], [7.676, 8.526, 6.009], [5.615, 3.677, 7.624], [6.231, 4.824, 5.379], [2.024, 1.841, 5.34], [4.554, 6.73, 9.666], [9.813, 1.877, 10.041], [0.423, 7.21, 5.122], [0.58, 5.734, 7.172], [1.295, 9.807, 5.407], [1.266, 4.502, 5.014], [0.193, 8.676, 5.847], [3.97, 6.979, 11.214], [7.707, 4.492, 11.156], [8.396, 1.424, 9.338], [8.371, 5.946, 10.78], [4.836, 4.402, 12.36], [7.353, 1.292, 10.593], [3.972, 10.114, 11.413], [9.243, 6.904, 21.151], [4.213, 3.371, 18.952], [7.494, 9.656, 22.925], [5.746, 8.368, 22.545], [5.509, 7.262, 17.729], [2.248, 4.384, 20.962], [2.288, 0.386, 17.381], [3.997, 1.974, 22.984], [7.276, 0.322, 19.406], [0.81, 2.948, 18.588], [6.892, 2.869, 15.4], [9.25, 3.125, 22.55], [0.495, 0.54, 21.451], [5.751, 4.376, 20.965], [0.499, 1.974, 22.978], [7.658, 5.652, 19.248], [9.965, 7.103, 16.642], [7.0, 3.173, 18.705], [9.244, 8.368, 22.544], [9.097, 3.497, 18.796], [3.991, 9.658, 22.919], [7.495, 7.216, 22.972], [5.958, 0.102, 17.308], [5.186, 0.642, 14.573], [3.885, 8.548, 19.065], [0.514, 5.557, 19.279], [7.495, 5.785, 21.445], [5.426, 1.786, 18.575], [2.707, 2.268, 14.846], [4.313, 0.442, 19.401], [5.887, 9.249, 18.86], [6.923, 8.571, 15.257], [9.416, 6.785, 18.522], [3.992, 7.218, 22.971], [3.995, 4.413, 22.917], [0.702, 8.608, 15.707], [2.257, 4.313, 18.808], [0.491, 9.659, 22.916], [3.994, 5.787, 21.445], [3.452, 0.326, 15.58], [7.892, 8.381, 18.621], [7.499, 1.972, 22.986], [3.996, 0.54, 21.457], [0.497, 4.415, 22.913], [1.945, 9.264, 18.737], [5.749, 9.626, 20.967], [2.246, 6.906, 21.147], [5.75, 3.122, 22.552], [2.248, 1.654, 21.163], [0.466, 3.989, 14.434], [5.745, 6.9, 21.155], [9.36, 4.689, 17.267], [2.243, 9.63, 20.961], [9.248, 4.379, 20.962], [2.248, 3.126, 22.547], [5.748, 1.651, 21.17], [5.776, 4.898, 18.609], [4.5, 2.036, 16.678], [9.246, 1.654, 21.166], [7.497, 0.537, 21.458], [0.064, 8.296, 19.14], [8.289, 5.492, 14.586], [8.068, 0.512, 15.097], [2.244, 8.37, 22.541], [3.9, 5.827, 19.198], [10.025, 5.476, 15.373], [0.494, 5.789, 21.44], [7.5, 4.412, 22.92], [9.239, 9.629, 20.965], [6.511, 4.698, 14.799], [9.17, 9.977, 18.821], [0.496, 7.219, 22.967], [0.19, 1.828, 15.896], [5.354, 0.322, 11.848], [3.814, 3.511, 15.772], [6.48, 1.134, 15.64], [4.109, 7.191, 18.471], [0.565, 0.308, 19.381], [5.382, 6.383, 14.837], [0.99, 6.728, 14.358], [4.621, 4.026, 13.951], [1.168, 8.593, 12.574], [4.043, 8.932, 15.675], [2.631, 4.356, 16.809], [1.966, 8.041, 17.203], [9.207, 1.589, 18.172], [9.644, 8.733, 14.468], [0.562, 1.298, 17.552], [5.448, 4.574, 16.671], [0.856, 2.296, 14.306], [1.809, 9.834, 13.089], [10.314, 9.925, 17.087], [8.101, 9.467, 14.187], [5.432, 7.811, 15.828]]}, "structure_after_r2SCAN": {"cell_angstrom": [10.5, 10.5, 28.0], "elements": "O O Si O Si O O O O O Si Si O O O O O O O Si O O Si O O O O O Si O O O O Si O Si O Si O O Si O O O Si O O O Si O Si Si Si Si Si O O O O O O O O O Si Si Si Si O Si O Si O O O Hf O O O O O O O Hf Hf O O O O O Hf Hf O O O O O O Hf Hf O O Hf O Hf O O Hf Hf O Hf Hf O O Hf O Hf O O Hf O O O O O O Hf O Hf O O Hf O O O Hf O Hf Hf O O Hf Hf O O O Ti Ti Be O O O O O O O O O O Ti O Ti Be O Ti Ti", "tags": "1110110010000111110001001100101010111010100110110100000000110000011111112122121211122221112122111121111112211221122212222121222211221112112221121111111111111111111111", "positions_angstrom": [[1.186, 3.39, 11.394], [10.305, 4.788, 9.397], [2.394, 0.402, 9.208], [2.556, 7.418, 8.484], [2.501, 3.386, 10.439], [10.508, 1.557, 12.624], [2.048, 0.667, 7.656], [3.734, 3.728, 5.723], [1.401, 9.652, 9.578], [0.396, 8.59, 7.439], [4.088, 7.032, 8.133], [5.14, 9.681, 6.604], [4.251, 5.845, 7.046], [1.846, 10.114, 14.463], [2.878, 0.191, 12.194], [9.018, 3.552, 11.646], [0.142, 7.349, 9.667], [0.182, 6.08, 11.914], [7.866, 5.01, 7.334], [4.957, 4.532, 6.407], [5.914, 10.472, 7.806], [8.416, 10.432, 8.685], [1.022, 4.642, 8.297], [4.654, 8.32, 7.343], [6.637, 4.163, 12.276], [6.606, 9.236, 10.13], [7.579, 8.41, 7.635], [7.849, 2.363, 8.073], [10.267, 2.552, 11.363], [9.134, 9.117, 5.562], [2.408, 1.907, 9.807], [1.551, 3.405, 7.385], [7.047, 4.112, 9.744], [1.189, 8.236, 8.787], [7.843, 9.803, 12.316], [10.031, 6.068, 10.433], [4.289, 8.502, 11.593], [7.139, 3.821, 8.153], [2.661, 6.456, 11.69], [9.204, 5.132, 5.191], [1.368, 6.98, 12.572], [6.347, 9.361, 5.529], [3.873, 10.435, 5.931], [2.32, 4.599, 9.348], [6.868, 10.441, 11.241], [7.524, 7.031, 5.448], [5.077, 5.955, 11.93], [3.911, 3.621, 11.254], [2.306, 0.413, 6.073], [3.822, 10.304, 9.7], [7.704, 5.474, 5.785], [7.001, 9.549, 8.629], [0.225, 5.644, 5.578], [2.143, 3.384, 5.843], [7.676, 8.526, 6.009], [5.615, 3.677, 7.624], [6.231, 4.824, 5.379], [2.024, 1.841, 5.34], [4.642, 6.746, 9.615], [9.903, 1.868, 9.907], [0.423, 7.21, 5.122], [0.58, 5.734, 7.172], [1.295, 9.807, 5.407], [1.266, 4.502, 5.014], [0.193, 8.676, 5.847], [4.11, 6.977, 11.158], [7.809, 4.471, 11.111], [8.452, 1.414, 9.282], [8.436, 5.947, 10.811], [4.949, 4.389, 12.222], [7.45, 1.31, 10.567], [4.062, 10.093, 11.311], [9.427, 6.907, 20.822], [4.389, 3.375, 18.639], [7.677, 9.66, 22.596], [5.93, 8.371, 22.216], [5.651, 7.261, 17.403], [2.431, 4.387, 20.633], [2.485, 0.346, 17.088], [4.181, 1.977, 22.655], [7.447, 0.329, 19.074], [1.003, 2.927, 18.294], [7.094, 2.808, 15.16], [9.433, 3.128, 22.22], [0.678, 0.543, 21.122], [5.935, 4.379, 20.636], [0.683, 1.977, 22.649], [7.825, 5.66, 18.933], [10.16, 7.052, 16.401], [7.18, 3.167, 18.401], [9.428, 8.372, 22.215], [9.258, 3.448, 18.49], [4.174, 9.661, 22.59], [7.678, 7.22, 22.643], [6.096, 0.068, 17.004], [5.393, 0.612, 14.314], [4.085, 8.54, 18.793], [0.703, 5.559, 18.966], [7.679, 5.788, 21.116], [5.6, 1.784, 18.266], [2.88, 2.226, 14.569], [4.477, 0.454, 19.089], [6.073, 9.225, 18.548], [7.099, 8.584, 15.119], [9.595, 6.787, 18.26], [4.176, 7.222, 22.642], [4.179, 4.417, 22.588], [0.92, 8.537, 15.473], [2.42, 4.322, 18.496], [0.674, 9.663, 22.587], [4.177, 5.79, 21.116], [3.634, 0.302, 15.276], [8.068, 8.381, 18.308], [7.683, 1.975, 22.657], [4.179, 0.543, 21.128], [0.68, 4.418, 22.584], [2.149, 9.252, 18.457], [5.933, 9.63, 20.638], [2.43, 6.91, 20.818], [5.933, 3.126, 22.223], [2.432, 1.658, 20.834], [0.641, 3.961, 14.157], [5.928, 6.904, 20.826], [9.541, 4.608, 16.958], [2.426, 9.633, 20.632], [9.431, 4.382, 20.633], [2.432, 3.129, 22.218], [5.932, 1.654, 20.841], [5.942, 4.897, 18.314], [4.642, 1.998, 16.398], [9.43, 1.658, 20.836], [7.68, 0.54, 21.129], [0.244, 8.304, 18.849], [8.471, 5.444, 14.334], [8.338, 0.453, 14.922], [2.428, 8.374, 22.212], [4.065, 5.837, 18.876], [10.196, 5.422, 15.134], [0.678, 5.792, 21.111], [7.683, 4.416, 22.591], [9.423, 9.633, 20.636], [6.703, 4.641, 14.559], [9.354, 9.972, 18.491], [0.679, 7.222, 22.638], [0.364, 1.836, 15.632], [5.408, 0.365, 11.728], [3.951, 3.478, 15.522], [6.708, 1.067, 15.378], [4.239, 7.2, 18.128], [0.757, 0.306, 19.066], [5.64, 6.359, 14.525], [1.24, 6.685, 14.216], [4.719, 4.014, 13.794], [1.305, 8.544, 12.386], [4.167, 8.885, 15.281], [2.756, 4.367, 16.504], [2.204, 7.969, 16.972], [9.402, 1.557, 17.862], [9.832, 8.58, 14.246], [0.779, 1.284, 17.269], [5.618, 4.549, 16.394], [1.025, 2.265, 14.043], [1.88, 9.81, 12.91], [10.525, 9.893, 16.792], [8.316, 9.396, 14.035], [5.568, 7.781, 15.518]]}, "run_times": ["melt and quench of 2 cells with the learned potential PET-MAD, 64 runs (166 atoms): 2,324 to 5,666 s each on 4 vCPUs (AMD EPYC, Intel Xeon).", "r²SCAN relaxation, 128 runs (166 atoms): 115 to 806 s each on 16 vCPUs (AMD EPYC, Intel Xeon).", "HSE06 single point, 4 runs (166 atoms): 637 to 804 s each on 16 vCPUs (AMD EPYC, Intel Xeon)."]}